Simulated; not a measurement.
{"formula": "LaAg6F12", "space_group": "R-3", "property": "Bader charges", "method": {"name": "r²SCAN, with Bader's analysis of the density", "program": "our DFT code", "known_error": "In our tests on over 100 crystals, our DFT code's and VASP's mean charges of an element differed by 0.01 e in the median, and by about 0.3 e at most, in perchlorates, where our DFT code's match a calculation with all the electrons."}, "notes": ["Sites are numbered by element in the order of the structure's list, and are given only where an element's atoms differ by 0.05 e or more.", "A Bader charge is not an oxidation state: in a salt it's usually smaller, and in an alloy it also counts how the atoms share the space.", "Our own script averages the atoms' charges, and gives any maximum of the density on a bond between two like atoms of a non-metal or metalloid to those atoms.", "The remaining notes are on the crystal's structure and ground state.", "r²SCAN can choose the wrong magnetic order, or give one to a crystal that really has none."], "caution": "The crystal's structure or ground state is in some doubt; see the notes after the results.", "values": {"mean_charges_e": {"Ag": 1.05, "La": 2.35, "F": -0.72}, "charges_of_unlike_sites_e": {"F1": -0.69, "F2": -0.75}, "mean_basin_volumes_Å3": {"Ag": 17.7, "La": 19.1, "F": 14.6}}, "structure": {"cell": {"a": 10.339, "c": 9.754}, "sites": [["Ag", "18f", 0.0207, 0.2468, 0.6413], ["La", "3a", 0, 0, 0], ["F", "18f", 0.002, 0.2083, 0.3819], ["F", "18f", -0.0008, 0.8123, 0.1311]], "relaxed_in": "r²SCAN", "starting_structure": "a calculated one from the Alexandria database"}, "ground_state": {"method": "r²SCAN", "program": "our DFT code", "energy_above_hull_meV_per_atom": 79, "magnetic_order": "ferromagnetic"}, "notes_on_the_results": {"notes": ["The remaining notes are on the crystal's structure and ground state.", "Without a U, the gap in r²SCAN of a compound with moments on an open d shell can be several times too narrow."]}, "run_times": {"this_property": ["Our DFT code, r²SCAN single point with Bader charges (19 atoms, 162 k-points, spin-polarised): 32 s on 16 vCPUs (Intel Xeon)."]}}